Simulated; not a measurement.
{"formula": "MnNiCu14", "space_group": "Amm2", "property": "magnetic ground state among collinear orders", "method": {"name": "r²SCAN", "program": "dft", "known_error": "On metals of V to Ni other than oxides and halides in our tests, it told rightly whether a magnet has a net moment or is an antiferromagnet in 82 of 96, made strong magnets' net moments 14% too large on average, and gave moments to 13 of 22 that have no magnetic order. Its competing phases and elements may have used any of our builds. Put on one zero, their energies agreed within 0.13 meV per atom in nine of ten, but about one magnetic run in fifty ended in another state."}, "notes": ["The moments are spins alone, and a site's is that within a sphere whose radius is about 0.4 of its atom's shortest bond.", "Plain r²SCAN's moments in the antiferromagnetic metals that we tested were about right where the measured ones are large, but 1 to 2 μB too high where those are about 2 μB or less. Plain r²SCAN also gives moments, small or large, to many metals that have no magnetic order."], "caution": "Some of these results are doubtful; see the notes after them.", "structure": {"cell": {"a": 8.328, "b": 5.048, "c": 8.807}, "sites": [["Mn", "2a", 0, 0, 0], ["Ni", "2a", 0, 0, 0.499], ["Cu", "2b", 0.5, 0, 0.3315], ["Cu", "2b", 0.5, 0, 0.8309], ["Cu", "4c", 0.2472, 0, 0.6653], ["Cu", "4c", 0.2531, 0, 0.1671], ["Cu", "4d", 0, 0.2483, 0.2506], ["Cu", "4e", 0.5, 0.2494, 0.582], ["Cu", "8f", 0.2524, 0.248, 0.4159]], "relaxed_in": "r²SCAN", "starting_structure": "a calculated one from the Alexandria database"}, "values": {"magnetic_order": "antiferromagnetic", "kind_of_order_is_decided_in_this_method": true, "net_moment_μB_per_formula_unit": 0.0, "site_moments_μB": {"Mn": [3.84, -3.84], "Ni": [0.27, -0.27]}, "list_of_orders": [{"order": "the ground state's order (spins opposed in none of the Mn–Mn pairs at 5.06 Å, all at 5.07 Å and all at 8.32 Å)", "energy_meV_per_magnetic_atom": -8.2}, {"order": "spins opposed in none of the Mn–Mn pairs at 5.06 Å, all at 5.07 Å and none at 8.32 Å", "energy_meV_per_magnetic_atom": -7.9}, {"order": "parallel spins", "energy_meV_per_magnetic_atom": 0}, {"order": "spins opposed in all of the Mn–Mn pairs at 5.06 Å, half at 5.07 Å and all at 8.32 Å", "energy_meV_per_magnetic_atom": 23}]}, "ground_state": {"method": "r²SCAN", "program": "dft", "energy_above_hull_meV_per_atom": 38}, "notes_on_the_results": {"notes": ["By their coarse meshes of k-points, the list's energies can be several meV off.", "Spins are parallel out to 5.05 Å, and opposed in all of the Mn–Mn pairs at 5.08 Å. The spins form alternating (102) layers, 3.9 Å apart.", "This is the lowest state found from seven collinear starts. The list's distances and energies, per Mn, are from rougher runs with fewer k-points, on the structure relaxed from parallel spins. With the two compared states relaxed and with the full k-points, this state lies 4.4 meV per Mn below parallel spins. The list leaves out further states, from +26 up."]}}